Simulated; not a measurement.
{"formula": "FeSb2O4", "space_group": "Pbam", "property": "the optical frequencies, with the atoms that move in each", "method": {"name": "lattice dynamics at Γ, starting from the crystal as relaxed in RPBE", "program": "our DFT code", "run_in": "RPBE", "as_run": ["Our DFT code calculated the vibrations at Γ by perturbation theory in RPBE, for the relaxed crystal, in its magnetic order."], "in_general": "The harmonic frequencies at the zone centre of the primitive cell are calculated in the ground state's own method and magnetic order, for a metal or an insulator. They leave out the longitudinal shift, anharmonicity and the rest of the zone, so they can't show that a crystal is stable. Against 15 or more crystals' measurements, r²SCAN's and HSE06's highest frequency was typically 2 or 3% off, more if soft. Our DFT code gives the force constants, or VASP the forces on displaced atoms, from which our own scripts take them. The scripts impose the crystal's symmetry and the acoustic sum rule, and find the modes."}, "notes": ["Our DFT code calculated the vibrations at Γ by perturbation theory in RPBE, for the relaxed crystal, in its magnetic order."], "structure": {"cell": {"a": 8.815, "b": 9.097, "c": 5.969}, "sites": [["Fe", "4e", 0, 0, 0.2237], ["Sb", "4g", 0.1608, 0.3242, 0], ["Sb", "4h", 0.1835, 0.6742, 0.5], ["O", "4g", 0.1444, 0.1075, 0], ["O", "4h", 0.0975, 0.1323, 0.5], ["O", "8i", 0.183, 0.8288, 0.2489]], "relaxed_in": "RPBE", "starting_structure": "a measured one from the Crystallography Open Database"}, "values": {"lowest_optical_vibration_at_Γ_in_cm⁻¹": 40, "highest_vibration_at_Γ_without_the_longitudinal_shift_in_cm⁻¹": 666}, "notes_on_the_results": {"notes": ["Optical vibrations at Γ in cm⁻¹, each with the element that has the largest share of its kinetic energy: 40 (79% Sb), 44 (87% Sb), 46 (88% Sb), 48 (77% Sb), 62 (80% Sb), 70 (79% Sb), 75 (67% Sb), 76 (69% Sb), 81 (73% Sb), 81 (82% Sb), 82 (48% O), 88 (91% O), 89 (83% Sb), 92 (83% O), 101 (81% Sb), 104 (43% O), 109 (91% Sb), 117 (69% Sb), 120 (66% O), 125 (66% Fe), 127 (57% Fe), 131 (71% Sb), 134 (60% Sb), 134 (42% Fe), 140 (37% O), 150 (59% O), 152 (79% Sb), 156 (76% Sb), 161 (51% O), 163 (77% Fe), 172 (89% Sb), 173 (44% Fe), 176 (75% Fe), 183 (41% Sb), 185 (42% Fe), 186 (59% Fe), 201 (49% Fe), 218 (71% O), 230 (69% O), 232 (90% O), 232 (47% O), 238 (68% O), 247 (64% O), 256 (74% O), 263 (82% O), 263 (84% O), 279 (77% O), 286 (80% O), 305 (83% O), 305 (80% O), 316 (72% O), 328 (58% O), 332 (58% O), 349 (85% O), 349 (84% O), 355 (88% O), 356 (98% O), 393 (90% O), 409 (95% O), 414 (87% O), 414 (96% O), 426 (98% O), 427 (87% O), 433 (85% O), 465 (90% O), 505 (93% O), 505 (92% O), 507 (93% O), 507 (93% O), 524 (92% O), 529 (92% O), 535 (92% O), 558 (94% O), 570 (92% O), 580 (92% O), 596 (94% O), 628 (94% O), 636 (94% O), 637 (91% O), 640 (93% O), 666 (93% O). In a polar crystal these are the transverse frequencies.", "Each element's frequency in cm⁻¹, if one of its atoms moved in every primitive cell, all in step, with the other atoms held, as a root mean square over sites and directions: Fe 187, Sb 195 and O 399. The root mean square of all the frequencies at Γ, with the three acoustic ones as zero, is 327 cm⁻¹."]}, "run_times": {"this_calculation": ["Our DFT code, RPBE DFPT Γ-point phonons with their ground state (28 atoms, 90 k-points, spin-polarised): 3.4 h on 16 vCPUs (Intel Xeon).", "Our DFT code, RPBE DFPT Γ-point phonons with their ground state (28 atoms, 350 k-points, spin-polarised): 11 h on 32 vCPUs (Intel Xeon).", "Together these used 408 vCPU-hours."]}}